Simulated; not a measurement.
{"formula": "TiNbGa", "space_group": "P6_3/mmc", "property": "Bader charges", "method": {"name": "r²SCAN, with Bader's analysis of the density", "program": "our DFT code", "known_error": "In our tests on over 100 crystals, our DFT code's and VASP's mean charges of an element differed by 0.01 e in the median, and by about 0.3 e at most, in perchlorates, where our DFT code's match a calculation with all the electrons."}, "notes": ["A Bader charge is not an oxidation state: in a salt it's usually smaller, and in an alloy it also counts how the atoms share the space.", "Our own script averages the atoms' charges, and gives any maximum of the density on a bond between two like atoms of a non-metal or metalloid to those atoms.", "Electrons between the atoms, as in an electride, count as an atom's unless the density has a maximum there."], "values": {"mean_charges_e": {"Ti": 1.12, "Nb": 0.15, "Ga": -1.27}, "mean_basin_volumes_Å3": {"Ti": 11.2, "Nb": 17.9, "Ga": 19.6}}, "structure": {"cell": {"a": 4.564, "c": 5.404}, "sites": [["Ti", "2c", "1/3", "2/3", 0.25], ["Nb", "2a", 0, 0, 0], ["Ga", "2d", "1/3", "2/3", 0.75]], "relaxed_in": "r²SCAN", "starting_structure": "a calculated one from the Alexandria database"}, "ground_state": {"method": "r²SCAN", "program": "our DFT code", "energy_above_hull_meV_per_atom": 0, "magnetic_order": "none"}, "run_times": {"this_property": ["Our DFT code, r²SCAN single point with Bader charges (6 atoms, 1,089 k-points): 10 s on 4 vCPUs (AMD EPYC)."]}}